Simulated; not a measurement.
{"material": "Tl(0001) on Nb₂C(0001) (anti-CdI₂ structure)", "family": "metal films on conducting carbides and nitrides", "design": {"metal": "Tl(0001)", "substrate": "Nb2C(0001)"}, "interface": "Tl(0001) on Nb₂C(0001) (anti-CdI₂ structure)", "metal_structure": "hcp", "model": "A clean film on a clean face, at 0 K. It is strained to a common cell with at least six of its atoms to a layer, and never to a smaller one or a multiple of that, even where the two lattices match, so it usually meets the face at many different sites. The work of adhesion is the work to part them, or twice the metal's surface energy if that is less. The contact angle follows from it by the Young–Dupré equation.", "method": "r²SCAN+rVV10 with PAW at 450 eV, in the DFT code. The learned potential PET-MAD searched for the face's reconstruction and the film's placing, and DFT relaxed the lowest that it found, with the ceramic's lower half held and the film's outer layers rigid. There is no dipole correction. Each material's crystal and surface energy, and an insulator's band edges, were calculated once beforehand, and aren't among this design's timed runs.", "check_against_measurements": {"summary": "The work of adhesion was compared with published wetting, mostly read at second hand (Samsonov 1980, Xiao 1996, Nicholas 1998, Frage 2002, and others). Nearly all is of liquid drops, whose works were divided by 0.78, the median ratio of the liquids' measured tensions to the calculated surface energies. Only six pairs on these crystals were scored, too few for a verdict. Changes between Ag, Cu, Co and Ni on TiN were 0.89 J/m² off, against 1.68 for predicting none. The one change of substrate was 2.7 J/m² off, against a single doubtful angle for Co on ZrN, so the least change is supported only for a change of metal. On TiN and TiC, Ag, Cu, Co and Sn came out 0.5 to 1.2 J/m² too high. Pairs that reacted in the laboratory or were disputed were left out, though some are allowed here, such as Co on TiC. The angle was not scored, and the height is unchecked. Those six are all on the rock salt structure. Two that were found later, Cu on Mo₂C and Ag on Ti₂SnC, were missed by 0.1 and 0.2 J/m². The second was calculated to wet fully, so its value is just twice silver's surface energy. The other structures are unchecked, as are films of Sb, Bi and compounds.", "properties": {"work of adhesion": {"bar": "missed, with an error in a change of 1.30 J/m² where at most 0.45 was allowed, on 4 independent changes where 8 were needed", "least_change_taken_as_resolved": "1.5 J/m²"}}}, "work_of_adhesion_J_per_m2": 0.94, "work_to_part_J_per_m2": 2.31, "work_to_part_before_sides_relax_J_per_m2": 2.42, "work_to_part_by_PET_MAD_J_per_m2": 2.06, "given_back_as_sides_relax_J_per_m2": {"film": 0.1, "ceramic": 0.01}, "contact_angle_degrees": 0, "metal_surface_energy_J_per_m2": 0.47, "ceramic_surface_energy_mean_of_both_faces_J_per_m2": 2.88, "first_layer_above_highest_ceramic_atom_angstrom": 2.52, "first_layer_to_nearest_ceramic_atom": {"Tl–Nb": {"least_angstrom": 2.81, "mean_angstrom": 2.9, "film_atoms": 7, "film_atoms_near_the_least": 7, "near_means_within_angstrom": 0.35}, "Tl–C": {"least_angstrom": 3.78, "mean_angstrom": 3.89, "film_atoms": 7, "film_atoms_near_the_least": 7, "near_means_within_angstrom": 0.35}}, "in_the_top_angstrom_of_a_cell_of_the_bare_face": "1 Nb", "area_angstrom2": 76.2, "film_principal_strains": [0.0162, 0.0162], "angle_as_laid_between_film_shortest_in_plane_bond_and_face_shortest_repeat_degrees": 19.1, "k_mesh": [3, 3, 1], "crystals": ["Nb₂C is indexed in P-3m1, with a = 3.127 Å, c = 4.972 Å, as DFT relaxed it. It started from the Materials Project's entry mp-2318, which PET-MAD relaxed first."], "structure_relaxed_by_PET_MAD": {"cell_angstrom": [[9.381, 0.0, 0.0], [-4.69, 8.124, 0.0], [0.0, 0.0, 29.268]], "elements": ["Nb", "Nb", "Nb", "Nb", "Nb", "Nb", "Nb", "Nb", "Nb", "C", "C", "C", "C", "C", "C", "C", "C", "C", "Nb", "Nb", "Nb", "Nb", "Nb", "Nb", "Nb", "Nb", "Nb", "Nb", "Nb", "Nb", "Nb", "Nb", "Nb", "Nb", "Nb", "Nb", "C", "C", "C", "C", "C", "C", "C", "C", "C", "Nb", "Nb", "Nb", "Nb", "Nb", "Nb", "Nb", "Nb", "Nb", "Tl", "Tl", "Tl", "Tl", "Tl", "Tl", "Tl", "Tl", "Tl", "Tl", "Tl", "Tl", "Tl", "Tl", "Tl", "Tl", "Tl", "Tl", "Tl", "Tl", "Tl", "Tl", "Tl", "Tl", "Tl", "Tl", "Tl", "Tl"], "positions_angstrom": [[1.563, 0.903, 5.5], [-0.0, 3.611, 5.5], [-1.564, 6.319, 5.5], [4.69, 0.903, 5.5], [3.127, 3.611, 5.5], [1.563, 6.319, 5.5], [7.817, 0.903, 5.5], [6.254, 3.611, 5.5], [4.69, 6.319, 5.5], [0.0, 0.0, 6.696], [-1.563, 2.708, 6.696], [-3.127, 5.416, 6.696], [3.127, 0.0, 6.696], [1.564, 2.708, 6.696], [0.0, 5.416, 6.696], [6.254, 0.0, 6.696], [4.69, 2.708, 6.696], [3.127, 5.416, 6.696], [0.0, 1.805, 7.938], [-1.564, 4.513, 7.938], [-3.127, 7.221, 7.938], [3.127, 1.805, 7.938], [1.564, 4.513, 7.938], [-0.0, 7.221, 7.938], [6.254, 1.805, 7.938], [4.69, 4.513, 7.938], [3.127, 7.221, 7.938], [1.57, 0.907, 10.487], [0.003, 3.607, 10.485], [-1.543, 6.328, 10.482], [4.694, 0.916, 10.486], [3.122, 3.625, 10.484], [1.569, 6.324, 10.491], [7.82, 0.893, 10.485], [6.259, 3.615, 10.48], [4.705, 6.325, 10.485], [0.02, -0.01, 11.709], [-1.567, 2.678, 11.71], [-3.091, 5.425, 11.71], [3.141, 0.02, 11.707], [1.554, 2.704, 11.707], [0.013, 5.407, 11.723], [6.248, 0.004, 11.726], [4.674, 2.736, 11.709], [3.136, 5.43, 11.724], [-0.005, 1.779, 12.958], [-1.542, 4.477, 12.921], [-3.085, 7.224, 12.955], [3.121, 1.83, 12.959], [1.581, 4.505, 12.956], [-0.002, 7.21, 12.958], [6.22, 1.812, 12.935], [4.716, 4.551, 12.927], [3.133, 7.24, 12.959], [10.373, 2.937, 15.514], [7.46, 5.372, 15.595], [8.437, 8.533, 15.501], [4.267, 3.632, 15.587], [11.0, 6.271, 15.454], [2.599, 9.798, 15.571], [4.834, 7.38, 15.503], [4.258, 9.578, 18.231], [6.197, 3.759, 18.24], [6.816, 7.278, 18.198], [12.2, 2.533, 18.232], [9.554, 4.935, 18.154], [10.247, 8.407, 18.154], [3.495, 6.061, 18.155], [9.914, 3.1, 21.009], [7.234, 5.421, 21.009], [7.904, 8.903, 21.009], [3.884, 4.261, 21.009], [10.584, 6.582, 21.009], [1.874, 10.064, 21.009], [4.554, 7.742, 21.009], [3.884, 9.677, 23.768], [5.894, 3.874, 23.768], [6.564, 7.356, 23.768], [11.925, 2.713, 23.768], [9.244, 5.035, 23.768], [9.914, 8.516, 23.768], [3.214, 6.195, 23.768]]}, "structure_relaxed_by_DFT": {"cell_angstrom": [[9.381, 0.0, 0.0], [-4.69, 8.124, 0.0], [0.0, 0.0, 29.268]], "elements": ["Nb", "Nb", "Nb", "Nb", "Nb", "Nb", "Nb", "Nb", "Nb", "C", "C", "C", "C", "C", "C", "C", "C", "C", "Nb", "Nb", "Nb", "Nb", "Nb", "Nb", "Nb", "Nb", "Nb", "Nb", "Nb", "Nb", "Nb", "Nb", "Nb", "Nb", "Nb", "Nb", "C", "C", "C", "C", "C", "C", "C", "C", "C", "Nb", "Nb", "Nb", "Nb", "Nb", "Nb", "Nb", "Nb", "Nb", "Tl", "Tl", "Tl", "Tl", "Tl", "Tl", "Tl", "Tl", "Tl", "Tl", "Tl", "Tl", "Tl", "Tl", "Tl", "Tl", "Tl", "Tl", "Tl", "Tl", "Tl", "Tl", "Tl", "Tl", "Tl", "Tl", "Tl", "Tl"], "positions_angstrom": [[1.563, 0.903, 5.5], [-0.0, 3.611, 5.5], [-1.564, 6.319, 5.5], [4.69, 0.903, 5.5], [3.127, 3.611, 5.5], [1.563, 6.319, 5.5], [7.817, 0.903, 5.5], [6.254, 3.611, 5.5], [4.69, 6.319, 5.5], [0.0, 0.0, 6.696], [-1.563, 2.708, 6.696], [-3.127, 5.416, 6.696], [3.127, 0.0, 6.696], [1.564, 2.708, 6.696], [0.0, 5.416, 6.696], [6.254, 0.0, 6.696], [4.69, 2.708, 6.696], [3.127, 5.416, 6.696], [0.0, 1.805, 7.938], [-1.564, 4.513, 7.938], [-3.127, 7.221, 7.938], [3.127, 1.805, 7.938], [1.564, 4.513, 7.938], [0.0, 7.221, 7.938], [6.254, 1.805, 7.938], [4.69, 4.513, 7.938], [3.127, 7.221, 7.938], [1.563, 0.901, 10.466], [-0.002, 3.602, 10.457], [-1.555, 6.319, 10.455], [4.686, 0.904, 10.46], [3.121, 3.618, 10.454], [1.564, 6.318, 10.465], [7.812, 0.893, 10.459], [6.252, 3.61, 10.452], [4.696, 6.323, 10.46], [0.01, -0.01, 11.694], [-1.571, 2.681, 11.685], [-3.103, 5.423, 11.687], [3.135, 0.012, 11.688], [1.551, 2.703, 11.684], [0.002, 5.403, 11.699], [6.244, 0.003, 11.706], [4.67, 2.727, 11.683], [3.13, 5.423, 11.702], [-0.011, 1.781, 12.924], [-1.554, 4.478, 12.887], [-3.092, 7.225, 12.925], [3.111, 1.828, 12.922], [1.572, 4.5, 12.911], [-0.01, 7.206, 12.912], [6.215, 1.816, 12.899], [4.709, 4.542, 12.891], [3.128, 7.236, 12.917], [10.416, 2.926, 15.423], [7.366, 5.455, 15.495], [8.412, 8.524, 15.416], [4.276, 3.535, 15.481], [10.958, 6.287, 15.375], [2.692, 9.864, 15.466], [4.75, 7.317, 15.422], [4.237, 9.609, 18.112], [6.125, 3.798, 18.102], [6.737, 7.347, 18.07], [12.146, 2.551, 18.094], [9.468, 4.978, 17.997], [10.237, 8.457, 17.994], [3.413, 6.064, 18.044], [9.945, 3.086, 20.712], [7.265, 5.407, 20.712], [7.935, 8.889, 20.712], [3.914, 4.247, 20.712], [10.615, 6.568, 20.712], [1.904, 10.05, 20.712], [4.585, 7.728, 20.712], [3.914, 9.663, 23.47], [5.925, 3.86, 23.47], [6.595, 7.342, 23.47], [11.955, 2.699, 23.47], [9.275, 5.02, 23.47], [9.945, 8.502, 23.47], [3.244, 6.181, 23.47]]}, "work_of_adhesion_is_capped": "The calculated work to part is larger than the metal's own work of cohesion, so the work of adhesion is the latter. The work to part is the interface's, and a margin of under about 0.1 J/m² doesn't settle which would break first.", "run_times": ["search of a film's placings with PET-MAD (82 atoms): 38 s on 16 vCPUs (AMD EPYC).", "r²SCAN+rVV10 relaxation of a slab, 5 runs (28 to 82 atoms): 41 to 312 s each on 16 vCPUs (AMD EPYC, Intel Xeon)."]}